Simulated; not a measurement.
{"material": "amorphous SiO₂/largely crystalline HfO₂ with an oxide layer of 75% W and 25% Pb", "family": "dipole layers between amorphous silica and largely crystalline hafnia", "design": {"dopant": "Pb", "codopant": "W", "share": 75}, "added_cations_1e14_per_cm2": {"Pb": 1.81, "W": 5.44}, "method": "Learned potentials made this structure. NEP89 quenched the two films, and PET-MAD relaxed them, and then, with every mass set to 25 u, melted the middle of the stack at 5000 K, held it at 3200 K for 4.5 ps, cooled it to 1400 K in 9 ps and then to 100 K, and relaxed it. r²SCAN at 500 eV (PAW, Γ point, dipole correction) then relaxed it for up to 12 steps, towards 0.12 eV/Å. Atoms tagged 0 stayed where the potentials put them, and those tagged 2 moved as one body. The undoped stacks' and crystalline oxides' values were calculated beforehand in the DFT code, with the same PAW files. A threshold shift is the vacuum step of a blank, which is the same stack with a layer of HfO₂, less this stack's.", "check_against_measurements": "This method missed its check: for six elements, differences between mean shifts were 0.32 V off, where 0.25 was allowed and predicting no change gives 0.44. That supports a large change's direction, and not its size. The other quantities are unchecked. No measured shift was compared for Pb. No measured shift was compared for W.", "limits": "There is no silicon channel, gate metal or fixed charge, and the layer was put at the interface by hand. The potentials have no explicit long-range electrostatics. PET-MAD's energies favour large dipoles more than r²SCAN's do, so it probably exaggerates differences between layers. The slab's free faces can set its gap. The melt's height is fixed by an assumed volume for each oxide, which the added thickness mostly repeats.", "note": "This is one small glass. Its step scatters from glass to glass by 0.6 to 1.2 V, depending on the layer, so only the mean of many is a prediction. A state's shares are as the DFT code divides it among the atoms, and another division would give other shares.", "zero_of_the_shifts": "The blank only adds HfO₂ to HfO₂, which should shift nothing, yet its vacuum step lies 0.26 ± 0.05 V from that of the stack with no layer, for an unknown cause. So the zero of these shifts is unsure by about that much, and those from the blank were mostly more negative than the measured ones.", "threshold_shift_of_all_cells_V": {"mean": -0.523, "standard_error": 0.065, "cells": 128, "mean_from_the_stack_with_no_layer": -0.258}, "r2SCAN": {"vacuum_step_hafnia_less_silica_eV": -0.026, "slab_gap_eV": 2.653, "highest_filled_state_shares": {"Si": 0.0, "O": 0.95, "Hf": 0.05, "W": 0.0, "Pb": 0.0}, "lowest_empty_state_shares": {"Si": 0.0, "O": 0.39, "Hf": 0.05, "W": 0.56, "Pb": 0.0}, "threshold_shift_V": -1.514, "largest_force_left_eV_per_angstrom": 0.111, "dopants": {"Pb": {"effective_coordination_number": 3.03, "oxygen_bond_angstrom": 2.258, "share_of_its_oxygens_on_Si": 0.17, "share_of_its_oxygens_on_Hf": 0.0}, "W": {"effective_coordination_number": 4.35, "oxygen_bond_angstrom": 1.818, "share_of_its_oxygens_on_Si": 0.04, "share_of_its_oxygens_on_Hf": 0.6}}, "Si_O_Si_bridges": 46, "oxygens_on_one_Si": 4, "O_O_bonds": 0}, "structure_from_the_learned_potentials": {"cell_angstrom": [10.5, 10.5, 31.0], "elements": "Si O Si O O O O Si Si Si O Si Si O O O O O Si O O O Si Si O O Si O O Si Si O Si O O O O O Si O O Si O O O O O Si Si O O O O Si Si O O O O O O Si Si O O O O Si O Si O O O Hf Hf O Hf Hf O Hf Hf O O O O O O O O O Hf Hf Hf O O O O O O O Hf Hf Hf Hf O O O O Hf O O O Hf O O Hf O O O O O Hf O O O O O Hf O O O O Hf O Hf Hf Hf Hf O O O O O Hf O O O W O O O W O O O O Pb O O Pb W O O W O O O W O O O W", "tags": "1111100100001101100111010101011000010011100001010010110000011100101110112221112112112111112221111212111212121111121222121121221211121111121112211111111111111111111111111111", "positions_angstrom": [[6.456, 6.895, 9.868], [7.804, 1.798, 12.486], [2.061, 4.291, 10.776], [3.46, 0.501, 11.932], [7.401, 0.309, 10.18], [4.228, 0.771, 6.176], [3.615, 0.023, 8.53], [0.05, 6.536, 10.35], [8.544, 1.323, 6.292], [1.654, 8.799, 6.796], [7.317, 7.693, 6.273], [6.32, 3.353, 6.328], [8.125, 5.718, 11.912], [7.344, 2.973, 10.108], [10.498, 6.438, 8.717], [6.657, 5.934, 11.206], [9.009, 6.47, 10.797], [3.289, 8.769, 6.627], [4.272, 9.977, 7.145], [6.662, 8.393, 10.468], [0.424, 10.389, 12.172], [8.334, 6.227, 13.409], [1.027, 1.058, 6.007], [5.889, 3.022, 9.367], [3.034, 5.487, 8.193], [4.77, 2.161, 10.176], [7.544, 6.204, 6.915], [0.512, 7.984, 10.962], [8.376, 9.32, 8.156], [6.437, 1.286, 13.164], [8.387, 2.759, 11.339], [3.107, 3.1, 7.302], [0.102, 6.146, 7.137], [7.594, 2.522, 5.743], [7.888, 10.376, 5.876], [9.898, 2.207, 11.02], [9.104, 5.886, 6.608], [1.35, 9.315, 8.338], [3.949, 1.958, 11.587], [9.916, 10.44, 9.821], [0.812, 5.294, 11.128], [2.081, 4.222, 7.837], [1.308, 1.248, 7.613], [0.946, 4.78, 6.83], [2.177, 1.953, 5.229], [2.701, 3.076, 11.69], [8.712, 1.345, 7.936], [7.279, 9.619, 11.3], [7.343, 9.203, 6.876], [6.665, 4.953, 6.335], [5.154, 2.231, 12.738], [1.139, 9.95, 5.749], [6.312, 10.266, 12.462], [4.112, 5.593, 9.381], [8.544, 0.18, 9.06], [5.803, 9.532, 7.268], [6.145, 2.661, 7.806], [0.892, 7.412, 6.488], [7.179, 6.339, 8.494], [8.572, 4.187, 12.004], [1.611, 3.711, 9.314], [0.251, 0.833, 10.866], [2.012, 0.276, 8.724], [4.918, 3.121, 5.491], [3.307, 5.344, 10.757], [10.025, 1.533, 5.647], [1.683, 0.967, 10.133], [10.27, 8.88, 12.142], [5.291, 4.511, 9.27], [3.613, 2.255, 6.002], [4.873, 7.0, 9.473], [8.671, 9.13, 11.918], [1.853, 9.712, 23.922], [8.859, 8.041, 25.053], [0.12, 5.604, 23.444], [0.12, 3.708, 22.396], [8.918, 2.72, 22.867], [0.218, 5.53, 19.689], [8.868, 4.615, 23.95], [9.552, 6.934, 14.804], [7.039, 0.556, 20.793], [7.11, 6.796, 25.18], [3.349, 1.162, 18.762], [6.99, 1.228, 22.699], [5.357, 1.648, 24.627], [5.378, 10.063, 20.227], [3.473, 8.943, 21.404], [5.047, 4.706, 19.626], [7.304, 3.108, 18.209], [5.968, 2.308, 20.663], [3.6, 0.313, 24.459], [7.101, 0.312, 24.471], [5.356, 8.049, 25.046], [8.288, 3.628, 16.082], [3.614, 3.764, 22.338], [2.952, 4.602, 14.824], [1.587, 9.8, 19.99], [3.611, 9.235, 25.762], [6.999, 7.985, 19.799], [8.86, 1.645, 24.643], [0.036, 0.538, 20.746], [3.549, 9.766, 19.394], [3.525, 5.926, 19.499], [3.62, 5.607, 23.443], [3.684, 6.328, 21.472], [1.858, 1.649, 24.625], [7.143, 6.154, 21.452], [1.848, 7.142, 23.246], [7.816, 7.544, 18.13], [3.657, 1.316, 22.688], [7.222, 9.183, 21.831], [1.675, 7.015, 19.682], [1.939, 2.692, 22.806], [5.37, 4.621, 23.94], [1.761, 3.125, 16.868], [0.098, 0.311, 24.47], [5.35, 7.141, 23.24], [3.609, 6.794, 25.183], [0.16, 1.346, 18.701], [0.105, 9.231, 25.771], [0.007, 6.324, 21.54], [1.933, 2.425, 18.899], [7.099, 9.234, 25.771], [10.242, 9.066, 21.483], [1.869, 4.619, 23.941], [0.11, 6.79, 25.189], [7.176, 3.765, 22.263], [7.124, 5.605, 23.442], [8.433, 1.129, 16.739], [5.799, 1.046, 17.38], [1.955, 4.384, 19.555], [5.358, 9.714, 23.91], [6.825, 4.132, 20.14], [1.536, 1.981, 20.821], [5.381, 8.08, 21.21], [8.597, 7.75, 21.248], [5.28, 2.67, 22.812], [1.855, 8.044, 25.051], [8.962, 4.353, 19.567], [5.416, 3.513, 16.117], [0.144, 1.15, 22.681], [8.862, 7.138, 23.245], [8.853, 9.708, 23.925], [1.616, 8.112, 21.349], [0.374, 5.374, 15.105], [7.893, 8.406, 14.825], [9.395, 7.125, 19.359], [6.175, 8.319, 15.304], [2.424, 9.504, 14.589], [0.724, 7.758, 16.111], [10.424, 4.836, 17.655], [9.475, 0.162, 17.715], [2.652, 5.793, 17.302], [10.496, 8.142, 13.535], [8.678, 10.386, 19.366], [5.156, 9.594, 14.643], [3.772, 9.079, 12.742], [0.573, 0.056, 16.57], [8.827, 1.725, 21.02], [5.084, 4.605, 14.108], [1.778, 4.772, 16.143], [7.165, 5.599, 18.352], [4.41, 7.725, 19.341], [1.725, 9.204, 16.162], [6.205, 8.38, 17.087], [6.647, 1.476, 14.753], [8.573, 6.27, 16.536], [8.574, 4.596, 17.569], [9.102, 8.975, 17.236], [2.982, 9.11, 17.412], [5.425, 6.809, 14.776], [6.619, 2.274, 16.527]]}, "structure_after_r2SCAN": {"cell_angstrom": [10.5, 10.5, 31.0], "elements": "Si O Si O O O O Si Si Si O Si Si O O O O O Si O O O Si Si O O Si O O Si Si O Si O O O O O Si O O Si O O O O O Si Si O O O O Si Si O O O O O O Si Si O O O O Si O Si O O O Hf Hf O Hf Hf O Hf Hf O O O O O O O O O Hf Hf Hf O O O O O O O Hf Hf Hf Hf O O O O Hf O O O Hf O O Hf O O O O O Hf O O O O O Hf O O O O Hf O Hf Hf Hf Hf O O O O O Hf O O O W O O O W O O O O Pb O O Pb W O O W O O O W O O O W", "tags": "1111100100001101100111010101011000010011100001010010110000011100101110112221112112112111112221111212111212121111121222121121221211121111121112211111111111111111111111111111", "positions_angstrom": [[6.42, 6.922, 9.841], [7.719, 1.861, 12.582], [2.014, 4.323, 10.757], [3.405, 0.558, 11.943], [7.366, 0.334, 10.138], [4.228, 0.771, 6.176], [3.615, 0.023, 8.53], [-0.022, 6.537, 10.353], [8.544, 1.323, 6.292], [1.654, 8.799, 6.796], [7.317, 7.693, 6.273], [6.32, 3.353, 6.328], [8.013, 5.72, 11.898], [7.279, 2.96, 10.158], [10.498, 6.438, 8.717], [6.574, 5.927, 11.144], [8.94, 6.475, 10.804], [3.289, 8.769, 6.627], [4.272, 9.977, 7.145], [6.611, 8.417, 10.437], [0.394, 10.319, 12.174], [8.048, 6.27, 13.385], [1.027, 1.058, 6.007], [5.855, 3.015, 9.37], [3.034, 5.487, 8.193], [4.685, 2.158, 10.115], [7.544, 6.204, 6.915], [0.42, 7.979, 10.986], [8.376, 9.32, 8.156], [6.304, 1.331, 13.16], [8.324, 2.759, 11.401], [3.107, 3.1, 7.302], [0.102, 6.146, 7.137], [7.594, 2.522, 5.743], [7.888, 10.376, 5.876], [9.823, 2.149, 11.079], [9.104, 5.886, 6.608], [1.35, 9.315, 8.338], [3.896, 1.994, 11.552], [9.903, 10.413, 9.821], [0.76, 5.302, 11.116], [2.081, 4.222, 7.837], [1.308, 1.248, 7.613], [0.946, 4.78, 6.83], [2.177, 1.953, 5.229], [2.644, 3.115, 11.676], [8.712, 1.345, 7.936], [7.162, 9.671, 11.28], [7.343, 9.203, 6.876], [6.665, 4.953, 6.335], [5.098, 2.342, 12.648], [1.139, 9.95, 5.749], [6.212, 10.34, 12.42], [4.1, 5.602, 9.38], [8.544, 0.18, 9.06], [5.803, 9.532, 7.268], [6.145, 2.661, 7.806], [0.892, 7.412, 6.488], [7.179, 6.339, 8.494], [8.555, 4.218, 11.984], [1.589, 3.719, 9.302], [0.211, 0.8, 10.885], [2.012, 0.276, 8.724], [4.918, 3.121, 5.491], [3.264, 5.375, 10.743], [10.025, 1.533, 5.647], [1.64, 0.954, 10.135], [10.119, 8.847, 12.155], [5.261, 4.506, 9.267], [3.613, 2.255, 6.002], [4.845, 7.014, 9.416], [8.563, 9.204, 11.895], [0.995, 9.832, 24.014], [8.001, 8.16, 25.144], [-0.738, 5.724, 23.536], [-0.74, 3.849, 22.458], [8.062, 2.847, 22.958], [-0.568, 5.61, 19.817], [8.01, 4.734, 24.041], [9.078, 7.063, 14.879], [6.252, 0.66, 20.896], [6.252, 6.915, 25.272], [2.604, 1.289, 18.935], [6.138, 1.364, 22.784], [4.499, 1.768, 24.718], [4.579, 10.175, 20.366], [2.669, 9.037, 21.526], [4.275, 4.862, 19.7], [6.472, 3.24, 18.144], [5.193, 2.399, 20.666], [2.742, 0.433, 24.551], [6.243, 0.432, 24.563], [4.498, 8.169, 25.138], [7.762, 3.676, 16.141], [2.766, 3.88, 22.44], [2.352, 4.67, 14.982], [0.783, 9.908, 20.113], [2.754, 9.355, 25.854], [6.228, 8.163, 19.832], [8.002, 1.764, 24.734], [-0.772, 0.644, 20.874], [2.76, 9.882, 19.548], [2.714, 6.047, 19.6], [2.762, 5.727, 23.534], [2.768, 6.42, 21.565], [1.0, 1.768, 24.716], [6.262, 6.362, 21.556], [0.99, 7.261, 23.337], [7.057, 7.628, 18.206], [2.812, 1.442, 22.785], [6.422, 9.294, 21.934], [0.842, 7.117, 19.758], [1.087, 2.822, 22.918], [4.512, 4.741, 24.031], [1.082, 3.201, 17.009], [-0.759, 0.43, 24.561], [4.492, 7.26, 23.332], [2.751, 6.913, 25.275], [-0.588, 1.441, 18.817], [-0.753, 9.35, 25.863], [-0.829, 6.453, 21.636], [1.174, 2.522, 19.051], [6.241, 9.353, 25.863], [9.434, 9.178, 21.607], [1.011, 4.738, 24.033], [-0.748, 6.909, 25.281], [6.325, 3.909, 22.308], [6.266, 5.725, 23.534], [7.654, 1.156, 16.934], [4.929, 1.222, 17.169], [1.177, 4.483, 19.681], [4.5, 9.833, 24.002], [6.02, 4.183, 20.144], [0.722, 2.09, 20.954], [4.62, 8.198, 21.307], [7.797, 7.868, 21.332], [4.429, 2.796, 22.919], [0.998, 8.164, 25.143], [8.16, 4.434, 19.585], [4.928, 3.606, 15.767], [-0.72, 1.299, 22.788], [8.004, 7.257, 23.336], [7.995, 9.828, 24.017], [0.813, 8.203, 21.444], [-0.226, 5.457, 15.229], [7.446, 8.501, 14.761], [8.588, 7.181, 19.453], [5.712, 8.334, 15.188], [1.869, 9.836, 14.724], [0.153, 7.949, 16.139], [9.725, 4.963, 17.764], [8.763, 0.221, 17.864], [1.96, 5.901, 17.429], [10.225, 8.091, 13.546], [7.941, 10.458, 19.5], [4.667, 9.537, 14.434], [3.027, 9.176, 12.826], [-0.152, 0.204, 16.653], [8.008, 1.853, 21.103], [4.342, 4.7, 13.91], [1.152, 4.834, 16.272], [6.419, 5.701, 18.329], [3.615, 7.848, 19.454], [1.086, 9.441, 16.241], [5.603, 8.49, 16.958], [6.32, 1.442, 14.757], [7.929, 6.377, 16.55], [7.886, 4.723, 17.58], [8.454, 9.027, 17.374], [2.278, 9.307, 17.534], [5.07, 6.763, 14.706], [5.984, 2.357, 16.468]]}, "run_times": ["melt and quench of 2 cells with the learned potential PET-MAD, 64 runs (172 atoms): 2,232 to 5,396 s each on 4 vCPUs (AMD EPYC, Intel Xeon).", "r²SCAN relaxation, 128 runs (172 atoms): 120 to 1,000 s each on 16 vCPUs (AMD EPYC, Intel Xeon).", "HSE06 single point, 4 runs (172 atoms): 479 to 562 s each on 16 vCPUs (AMD EPYC)."]}